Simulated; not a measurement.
{"formula": "NaHfO(AsO4)", "space_group": "C2/c", "property": "spin–orbit splittings at the band edges", "method": {"name": "r²SCAN with spin–orbit coupling", "program": "dft", "known_error": "In our tests on 11 semiconductors with no atom heavier than tellurium, r²SCAN's split-off energies were typically 5% under the measured ones (in Carrier and Wei, arXiv:cond-mat/0403409), while its gaps are usually too narrow, and its spin splittings have had only one test against measurement (Sakano et al., arXiv:1205.3005)."}, "notes": ["The bands, and so the gap, were made self-consistent with spin–orbit coupling, with no atom moved.", "The crystal has an inversion, which with time reversal keeps every level twofold, so no band's spins are split.", "The remaining notes are on the crystal's structure and ground state.", "The gap in r²SCAN is typically 20 to 30% too narrow, by our tests."], "values": {"r²SCAN_gap_without_the_coupling_eV": 3.83, "r²SCAN_gap_with_the_coupling_eV": 3.82, "valence_top_at": "Γ", "conduction_bottom_at": "Γ", "valence_spin_splitting_meV": 0, "valence_spin_splitting_coefficient_α_eV_Å": 0, "conduction_spin_splitting_meV": 0, "conduction_spin_splitting_coefficient_α_eV_Å": 0}, "structure": {"cell": {"a": 6.979, "b": 8.991, "c": 7.497, "beta": 114.52}, "sites": [["Na", "4e", 0, 0.3248, 0.25], ["Hf", "4a", 0, 0, 0], ["As", "4e", 0, 0.6771, 0.25], ["O", "4e", 0, 0.0752, 0.25], ["O", "8f", 0.0991, 0.2161, 0.6228], ["O", "8f", 0.1818, 0.4375, 0.9094]], "relaxed_in": "r²SCAN", "starting_structure": "a calculated one from the Alexandria database"}, "ground_state": {"method": "r²SCAN", "program": "dft", "energy_above_hull_meV_per_atom": 0, "magnetic_order": "none"}, "notes_on_the_results": {"notes": ["Without the coupling, neither edge is a threefold level that lies clear of the other bands, so no split-off energy is given."]}, "run_times": {"this_property": ["r²SCAN+SOC single point with band energies (16 atoms, 45 k-points, with a search for the band edges over many further k-points): 22 s on 16 vCPUs (AMD EPYC)."]}}